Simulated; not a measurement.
{"formula": "LaY5Au6", "space_group": "Cmmm", "property": "relaxed structure and formation energy", "method": {"name": "r²SCAN", "program": "our DFT code", "known_error": "On alloys and other crystals with few anions or none in our tests, it missed measured formation enthalpies by 0.05 eV per atom and volumes by 1.5% on average. Its competing phases and elements may have used any of our builds. Put on one zero, their energies agreed within 0.13 meV per atom in nine of ten, but about one magnetic run in fifty ended in another state."}, "notes": ["A learned potential took the relaxation's first steps, and DFT finished it. No distortion of lower symmetry was looked for, except any that an order of spins or orbitals brings, so the crystal may be unstable against one.", "The values with spin–orbit coupling rest on a further run, with no atom moved. All the others leave it out. In our tests on six compounds, our DFT code and VASP differed by 0.01 eV per atom on average in the coupling's effect on the formation energy.", "The hull is built from a list of measured and predicted phases of these elements, in the same method. Most of those were relaxed by a learned potential and then loosely by DFT, which in a few left the potential's cell as it was.", "In our tests the cohesive energies of 22 transition metals missed by 0.4 eV per atom on average, and a compound carries its elements' errors in proportion.", "The states at the Fermi level are averaged over about 0.1 eV.", "A label such as Y1 counts that element's sites, in the structure's order.", "The formation energy is relative to double hcp La, hcp Y (ferromagnetic in r²SCAN, unlike the real metal; the moments lower that metal by about 40 meV per Y atom) and fcc Au.", "Our list of phases has no other structure of this formula, so none was compared."], "structure": {"cell": {"a": 5.103, "b": 15.405, "c": 7.234}, "sites": [["La", "2a", 0, 0, 0], ["Y", "2d", 0, 0, 0.5], ["Y", "4i", 0, 0.3322, 0], ["Y", "4j", 0, 0.3343, 0.5], ["Au", "4l", 0, 0.5, 0.2674], ["Au", "8n", 0, 0.173, 0.2551]], "relaxed_in": "r²SCAN", "before_relaxation": {"source": "a calculated one from the Alexandria database", "space_group": "Cmmm", "cell": {"a": 5.152, "b": 15.527, "c": 7.234}, "sites": [["La", "2a", 0, 0, 0], ["Y", "2d", 0, 0, 0.5], ["Y", "4i", 0, 0.3318, 0], ["Y", "4j", 0, 0.3346, 0.5], ["Au", "4l", 0, 0.5, 0.2634], ["Au", "8n", 0, 0.1721, 0.2552]]}}, "values": {"formation_energy_eV_per_atom": -0.892, "energy_above_hull_meV_per_atom": 55, "cohesive_energy_eV_per_atom": 4.65, "band_gap_eV": 0.0, "states_at_fermi_level_per_eV_per_atom": 0.6, "unenhanced_sommerfeld_coefficient_mJ_per_K2_per_mol_of_atoms": 1.41, "density_g_per_cm3": 10.31, "volume_Å3_per_atom": 23.7, "magnetic_order": "none", "formation_energy_with_spin_orbit_eV_per_atom": -0.921, "band_gap_with_spin_orbit_eV": 0.0, "states_at_fermi_level_with_spin_orbit_per_eV_per_atom": 0.56, "dimensions_of_bonding": 3, "is_polar": false, "nearest_neighbours_Å": {"Y–Au": 3.05, "La–Au": 3.2}, "neighbours": {"La": "8 Au (4 at 3.20 and 4 at 3.24 Å) and 6 Y (2 at 3.62 and 4 at 3.63 Å)", "Y1": "8 Au (4 at 3.06 and 4 at 3.20 Å), 4 Y at 3.61 Å and 2 La at 3.62 Å", "Y2": "8 Au (2 at 3.07, 4 at 3.15 and 2 at 3.23 Å), 4 Y (2 at 3.60 and 2 at 3.62 Å) and 2 La at 3.63 Å", "Y3": "8 Au (2 at 3.05, 2 at 3.06 and 4 at 3.11 Å) and 6 Y (2 at 3.61, 2 at 3.62 and 2 at 3.64 Å)", "Au1": "6 Y (4 at 3.06 and 2 at 3.23 Å), 2 La at 3.20 Å and 1 Au at 3.36 Å", "Au2": "7 Y at 3.05 to 3.20 Å, 1 La at 3.24 Å and 3 Au (2 at 3.48 and 1 at 3.54 Å)"}, "lowest_mixture_of_other_formulas": [{"formula": "YAu", "space_group": "Cmcm", "share_of_atoms": 0.833, "formation_energy_eV_per_atom": -0.957, "structure_is_from": "the Materials Project"}, {"formula": "LaAu", "space_group": "Cmcm", "share_of_atoms": 0.167, "formation_energy_eV_per_atom": -0.9, "structure_is_from": "the Materials Project"}], "energy_above_that_mixture_meV_per_atom": 55}, "notes_on_the_results": {"notes": ["No lower state came from starting with parallel spins."]}, "run_times": {"relaxation_and_ground_state": ["The learned potential PET-MAD, first guess at the structure, which DFT may not use (12 atoms): 9 s on 4 vCPUs (Intel Xeon).", "Our DFT code, r²SCAN single point, 2 runs (12 atoms): 17 s (48 k-points, spin-polarised) and 18 s (144 k-points, light settings) on 4 vCPUs (AMD EPYC).", "Our DFT code, r²SCAN single point, 3 runs (12 atoms): from 9 s (144 k-points, spin-polarised, light settings) to 14 s (320 k-points) on 16 vCPUs (AMD EPYC), summing to 34 s.", "Our DFT code, r²SCAN relaxation, 2 runs (12 atoms, 4 steps): 12 s (144 k-points) and 19 s (320 k-points) on 16 vCPUs (AMD EPYC).", "Our DFT code, r²SCAN single point with band energies (12 atoms, 160 k-points, bands at 152 k-points): 18 s on 16 vCPUs (AMD EPYC).", "Our DFT code, r²SCAN single point with density of states (12 atoms, 72 k-points, 576-point k-mesh for the density of states): 15 s on 16 vCPUs (AMD EPYC).", "Our DFT code, r²SCAN+SOC single point with density of states (12 atoms, 72 k-points, 576-point k-mesh for the density of states): 43 s on 16 vCPUs (AMD EPYC).", "Together these used 41 vCPU-minutes."]}}